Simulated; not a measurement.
{"material": "amorphous SiO₂/largely crystalline HfO₂ with an oxide layer of 50% C and 50% Y", "family": "dipole layers between amorphous silica and largely crystalline hafnia", "design": {"dopant": "Y", "codopant": "C", "share": 50}, "added_cations_1e14_per_cm2": {"C": 3.63, "Y": 3.63}, "method": "Learned potentials made this structure. NEP89 quenched the two films, and PET-MAD relaxed them, and then, with every mass set to 25 u, melted the middle of the stack at 5000 K, held it at 3200 K for 4.5 ps, cooled it to 1400 K in 9 ps and then to 100 K, and relaxed it. r²SCAN at 500 eV (PAW, Γ point, dipole correction) then relaxed it for up to 12 steps, towards 0.12 eV/Å. Atoms tagged 0 stayed where the potentials put them, and those tagged 2 moved as one body. The undoped stacks' and crystalline oxides' values were calculated beforehand in the DFT code, with the same PAW files. A threshold shift is the vacuum step of a blank, which is the same stack with a layer of HfO₂, less this stack's. In trials with C alone, no chain of bonds joined the silica to the hafnia in 12 of 16 cells. The shift of such a cell is that of two separate faces with the oxide between them, and not of a bonded gate stack. About half of the carbon was free CO₂.", "check_against_measurements": "This method missed its check: for six elements, differences between mean shifts were 0.32 V off, where 0.25 was allowed and predicting no change gives 0.44. That supports a large change's direction, and not its size. The other quantities are unchecked. No measured shift was compared for C. Measured with Y alone, in other stacks: −0.14 V for 0.1 nm of its oxide, and −0.22 V for 0.7 nm (Zheng et al., IEEE Transactions on Electron Devices, 2022).", "limits": "There is no silicon channel, gate metal or fixed charge, and the layer was put at the interface by hand. The potentials have no explicit long-range electrostatics. PET-MAD's energies favour large dipoles more than r²SCAN's do, so it probably exaggerates differences between layers. The slab's free faces can set its gap. The melt's height is fixed by an assumed volume for each oxide, which the added thickness mostly repeats.", "note": "This is one small glass. Its step scatters from glass to glass by 0.6 to 1.2 V, depending on the layer, so only the mean of many is a prediction. A state's shares are as the DFT code divides it among the atoms, and another division would give other shares.", "zero_of_the_shifts": "The blank only adds HfO₂ to HfO₂, which should shift nothing, yet its vacuum step lies 0.26 ± 0.05 V from that of the stack with no layer, for an unknown cause. So the zero of these shifts is unsure by about that much, and those from the blank were mostly more negative than the measured ones.", "threshold_shift_of_all_cells_V": {"mean": -0.481, "standard_error": 0.088, "cells": 124, "mean_from_the_stack_with_no_layer": -0.215}, "r2SCAN": {"vacuum_step_hafnia_less_silica_eV": -2.401, "slab_gap_eV": 3.882, "highest_filled_state_shares": {"O": 0.94, "Si": 0.02, "Hf": 0.02, "Y": 0.02, "C": 0.0}, "lowest_empty_state_shares": {"O": 0.4, "Si": 0.0, "Hf": 0.59, "Y": 0.01, "C": 0.0}, "threshold_shift_V": 0.973, "largest_force_left_eV_per_angstrom": 0.738, "dopants": {"C": {"effective_coordination_number": 2.68, "oxygen_bond_angstrom": 1.251, "share_of_its_oxygens_on_Si": 0.0, "share_of_its_oxygens_on_Hf": 0.55}, "Y": {"effective_coordination_number": 4.64, "oxygen_bond_angstrom": 2.247, "share_of_its_oxygens_on_Si": 0.27, "share_of_its_oxygens_on_Hf": 0.59}}, "Si_O_Si_bridges": 46, "oxygens_on_one_Si": 4, "O_O_bonds": 0}, "structure_from_the_learned_potentials": {"cell_angstrom": [10.5, 10.5, 30.0], "elements": "O Si Si Si O O O Si O O O Si Si O Si O Si Si Si O Si O O Si O O O Si Si O O O O O Si O O Si O O Si O O O O Si O O Si O O O O Si O Si O O O Si Si O O Si O O O O O O O O O O O O O O O Hf O O O Hf O O O Hf O O Hf O Hf O O O O Hf O O O Hf O O Hf O O Hf Hf Hf O O O Hf O Hf O O O O O Hf Hf Hf Hf O O O Hf Hf O O Hf O O O Hf Hf Hf O Hf O O O O Y O C C O O Y O O O Y O O C Y O O O O C O", "tags": "0011110000011011100100011010011000111010011111001101010011111000110111101221211111121212122121112112222112212112212122121212211112221222112122211111111111111111111111", "positions_angstrom": [[3.377, 3.662, 5.985], [4.443, 4.417, 6.969], [7.055, 6.433, 9.202], [4.372, 0.778, 12.661], [7.282, 7.032, 12.653], [1.43, 6.256, 11.947], [4.053, 10.207, 8.434], [3.452, 9.07, 7.431], [10.32, 10.194, 5.798], [0.429, 7.787, 7.082], [9.6, 4.135, 7.296], [3.561, 8.586, 11.973], [4.789, 10.165, 9.9], [0.727, 4.237, 5.341], [6.487, 2.82, 13.711], [4.355, 9.59, 13.036], [0.811, 7.665, 11.437], [1.226, 7.245, 8.43], [0.24, 4.218, 8.415], [2.87, 4.632, 13.444], [5.361, 7.169, 6.913], [0.87, 9.965, 8.253], [9.397, 2.346, 5.308], [8.25, 7.774, 11.637], [0.707, 1.21, 10.153], [4.699, 8.564, 6.527], [8.27, 1.307, 11.223], [9.644, 3.925, 5.709], [10.428, 0.563, 8.928], [1.954, 8.783, 11.879], [9.05, 10.295, 9.372], [4.219, 6.012, 6.846], [7.773, 5.666, 7.941], [6.551, 6.678, 5.921], [0.832, 2.705, 10.746], [5.186, 3.209, 10.637], [10.388, 3.686, 9.852], [0.819, 9.331, 6.753], [4.2, 0.695, 11.024], [2.749, 7.837, 8.268], [1.814, 3.294, 6.188], [8.151, 7.229, 10.076], [9.282, 2.561, 16.122], [5.789, 1.445, 13.103], [6.046, 4.143, 12.818], [2.93, 5.708, 12.286], [6.019, 4.172, 6.576], [0.948, 5.666, 8.526], [7.847, 10.475, 10.446], [6.378, 10.47, 9.719], [9.992, 1.498, 7.675], [9.839, 7.808, 12.069], [1.41, 1.772, 5.777], [3.788, 3.852, 10.09], [2.364, 9.515, 6.302], [7.235, 5.285, 6.431], [3.837, 7.104, 12.649], [2.404, 3.08, 10.582], [0.668, 7.784, 9.843], [8.742, 2.632, 11.993], [6.383, 4.184, 11.211], [4.112, 3.984, 8.494], [5.928, 7.349, 8.441], [10.37, 1.303, 6.094], [6.273, 5.484, 10.255], [10.389, 2.754, 12.089], [1.483, 3.366, 7.786], [7.776, 9.326, 11.566], [4.388, 8.714, 10.581], [7.957, 3.778, 11.124], [3.584, 5.275, 10.854], [8.346, 4.826, 5.315], [8.726, 1.64, 20.989], [3.434, 5.328, 22.875], [10.432, 0.078, 22.872], [0.034, 7.737, 19.352], [6.932, 7.856, 22.685], [5.175, 9.098, 20.267], [8.635, 5.599, 17.94], [3.56, 7.556, 20.21], [5.639, 8.964, 16.129], [3.463, 4.031, 16.796], [1.189, 6.937, 15.34], [10.433, 3.854, 24.26], [1.547, 1.105, 21.01], [8.682, 2.561, 24.632], [3.346, 5.3, 19.137], [1.683, 1.191, 23.154], [5.856, 3.851, 20.325], [5.182, 7.813, 24.64], [3.434, 3.853, 24.257], [3.524, 2.568, 19.474], [5.185, 1.19, 23.154], [9.62, 5.946, 15.006], [6.75, 7.498, 18.93], [6.176, 0.851, 18.744], [3.432, 2.602, 22.671], [0.178, 5.953, 19.979], [1.628, 3.955, 20.554], [1.687, 5.001, 24.691], [3.433, 0.075, 22.869], [8.683, 6.446, 23.172], [1.682, 2.56, 24.625], [5.163, 1.217, 21.119], [3.862, 4.284, 20.742], [8.683, 10.257, 24.688], [10.434, 5.33, 22.879], [7.23, 8.283, 20.699], [10.432, 9.11, 24.267], [9.511, 3.842, 17.792], [4.096, 7.729, 18.238], [5.183, 2.56, 24.626], [10.426, 2.606, 22.673], [2.1, 3.544, 18.286], [5.184, 5.0, 24.69], [7.264, 5.43, 19.271], [10.424, 7.857, 22.686], [8.68, 7.814, 24.646], [7.638, 3.143, 18.539], [6.932, 2.604, 22.672], [0.699, 3.626, 16.268], [8.682, 1.194, 23.157], [6.87, 2.06, 20.252], [5.185, 6.442, 23.168], [6.934, 3.853, 24.26], [8.381, 6.545, 20.906], [4.932, 6.261, 21.057], [0.312, 2.429, 18.652], [5.63, 9.341, 18.234], [3.433, 9.109, 24.264], [6.935, 5.329, 22.877], [1.684, 10.256, 24.685], [0.02, 2.679, 20.606], [5.182, 10.256, 24.686], [1.68, 7.814, 24.639], [8.685, 5.002, 24.692], [4.279, 5.935, 17.159], [3.441, 0.579, 20.283], [6.933, 9.108, 24.266], [9.369, 4.267, 20.076], [1.683, 6.443, 23.168], [6.934, 0.076, 22.872], [3.431, 7.854, 22.683], [2.501, 9.279, 20.336], [0.528, 1.981, 14.788], [0.253, 9.256, 20.731], [1.823, 6.613, 21.053], [6.986, 9.066, 16.098], [3.434, 0.949, 17.238], [0.729, 5.076, 18.274], [4.343, 1.193, 16.401], [5.768, 2.832, 17.257], [2.325, 1.559, 17.219], [6.104, 3.039, 15.234], [7.577, 8.692, 15.072], [2.647, 2.989, 14.789], [8.098, 2.643, 13.476], [7.484, 9.498, 17.188], [10.478, 2.649, 15.67], [5.781, 7.663, 14.041], [4.82, 6.39, 15.407], [8.612, 9.536, 20.607], [5.875, 5.052, 17.814], [3.667, 0.051, 18.195], [0.147, 6.452, 15.171], [3.18, 1.498, 13.402]]}, "structure_after_r2SCAN": {"cell_angstrom": [10.5, 10.5, 30.0], "elements": "O Si Si Si O O O Si O O O Si Si O Si O Si Si Si O Si O O Si O O O Si Si O O O O O Si O O Si O O Si O O O O Si O O Si O O O O Si O Si O O O Si Si O O Si O O O O O O O O O O O O O O O Hf O O O Hf O O O Hf O O Hf O Hf O O O O Hf O O O Hf O O Hf O O Hf Hf Hf O O O Hf O Hf O O O O O Hf Hf Hf Hf O O O Hf Hf O O Hf O O O Hf Hf Hf O Hf O O O O Y O C C O O Y O O O Y O O C Y O O O O C O", "tags": "0011110000011011100100011010011000111010011111001101010011111000110111101221211111121212122121112112222112212112212122121212211112221222112122211111111111111111111111", "positions_angstrom": [[3.377, 3.662, 5.985], [4.443, 4.417, 6.969], [7.07, 6.444, 9.19], [4.391, 0.887, 12.623], [7.4, 7.01, 12.676], [1.479, 6.35, 11.964], [4.053, 10.207, 8.434], [3.452, 9.07, 7.431], [10.32, 10.194, 5.798], [0.429, 7.787, 7.082], [9.6, 4.135, 7.296], [3.575, 8.69, 11.947], [4.813, 10.227, 9.878], [0.727, 4.237, 5.341], [6.519, 2.897, 13.691], [4.345, 9.711, 13.009], [0.84, 7.737, 11.421], [1.226, 7.245, 8.43], [0.24, 4.218, 8.415], [2.965, 4.8, 13.487], [5.361, 7.169, 6.913], [0.87, 9.965, 8.253], [9.397, 2.346, 5.308], [8.293, 7.781, 11.611], [0.726, 1.224, 10.137], [4.699, 8.564, 6.527], [8.311, 1.243, 11.319], [9.644, 3.925, 5.709], [10.428, 0.563, 8.928], [1.973, 8.875, 11.841], [9.06, 10.3, 9.399], [4.219, 6.012, 6.846], [7.773, 5.666, 7.941], [6.551, 6.678, 5.921], [0.841, 2.715, 10.74], [5.182, 3.232, 10.635], [10.386, 3.686, 9.849], [0.819, 9.331, 6.753], [4.22, 0.77, 10.989], [2.749, 7.837, 8.268], [1.814, 3.294, 6.188], [8.187, 7.22, 10.063], [9.375, 3.022, 16.021], [5.814, 1.52, 13.095], [6.082, 4.2, 12.781], [2.987, 5.813, 12.274], [6.019, 4.172, 6.576], [0.948, 5.666, 8.526], [7.849, 10.483, 10.457], [6.397, 10.55, 9.701], [9.992, 1.498, 7.675], [9.87, 7.915, 12.039], [1.41, 1.772, 5.777], [3.789, 3.886, 10.091], [2.364, 9.515, 6.302], [7.235, 5.285, 6.431], [3.883, 7.214, 12.617], [2.406, 3.124, 10.594], [0.674, 7.801, 9.834], [8.762, 2.617, 12.0], [6.404, 4.184, 11.178], [4.112, 3.984, 8.494], [5.928, 7.349, 8.441], [10.37, 1.303, 6.094], [6.304, 5.495, 10.25], [10.401, 2.758, 12.081], [1.483, 3.366, 7.786], [7.69, 9.289, 11.525], [4.441, 8.785, 10.582], [7.952, 3.702, 11.075], [3.605, 5.319, 10.85], [8.346, 4.826, 5.315], [8.805, 2.038, 20.908], [3.514, 5.747, 22.784], [10.512, 0.496, 22.781], [0.142, 8.135, 19.285], [7.012, 8.275, 22.594], [5.212, 9.508, 20.181], [8.674, 6.006, 17.856], [3.633, 7.981, 20.11], [5.607, 9.289, 16.009], [3.58, 4.346, 16.742], [2.18, 7.155, 16.156], [10.513, 4.273, 24.17], [1.617, 1.511, 20.919], [8.761, 2.98, 24.541], [3.401, 5.656, 19.036], [1.763, 1.61, 23.064], [5.902, 4.229, 20.261], [5.262, 8.232, 24.549], [3.514, 4.272, 24.167], [3.576, 2.944, 19.402], [5.264, 1.609, 23.064], [10.493, 6.658, 15.516], [6.845, 8.0, 18.784], [6.217, 1.279, 18.653], [3.511, 3.021, 22.58], [0.245, 6.352, 19.931], [1.679, 4.36, 20.479], [1.767, 5.42, 24.601], [3.513, 0.494, 22.778], [8.763, 6.865, 23.081], [1.762, 2.979, 24.534], [5.248, 1.615, 21.039], [3.914, 4.688, 20.652], [8.763, 10.676, 24.598], [10.514, 5.749, 22.788], [7.275, 8.688, 20.598], [10.512, 9.529, 24.176], [9.578, 4.262, 17.709], [4.182, 8.104, 18.148], [5.263, 2.978, 24.536], [10.505, 3.025, 22.583], [2.161, 3.929, 18.204], [5.263, 5.419, 24.599], [7.307, 5.798, 19.176], [10.504, 8.276, 22.595], [8.76, 8.233, 24.556], [7.694, 3.583, 18.482], [7.012, 3.023, 22.581], [0.834, 3.988, 16.227], [8.762, 1.613, 23.066], [6.942, 2.449, 20.154], [5.265, 6.861, 23.077], [7.014, 4.272, 24.169], [8.442, 6.967, 20.809], [5.018, 6.68, 20.955], [0.347, 2.842, 18.576], [5.71, 9.69, 18.094], [3.513, 9.528, 24.173], [7.015, 5.748, 22.786], [1.764, 10.675, 24.595], [0.079, 3.086, 20.519], [5.262, 10.675, 24.596], [1.76, 8.233, 24.548], [8.765, 5.421, 24.602], [4.302, 6.317, 17.028], [3.531, 0.962, 20.207], [7.013, 9.527, 24.175], [9.433, 4.683, 20.012], [1.763, 6.862, 23.078], [7.014, 0.495, 22.781], [3.511, 8.273, 22.592], [2.551, 9.678, 20.25], [0.629, 2.322, 14.763], [0.296, 9.712, 20.608], [1.924, 6.995, 20.968], [6.913, 9.565, 15.869], [3.448, 1.289, 17.188], [0.785, 5.48, 18.214], [4.318, 1.54, 16.309], [5.766, 3.219, 17.222], [2.337, 1.894, 17.215], [6.12, 3.193, 15.2], [7.476, 9.26, 14.804], [2.81, 3.132, 14.788], [8.126, 2.7, 13.483], [7.441, 10.071, 16.919], [10.592, 3.037, 15.611], [5.891, 7.878, 13.893], [5.074, 6.612, 15.333], [8.644, 9.947, 20.507], [5.896, 5.462, 17.793], [3.729, 0.407, 18.129], [1.072, 6.896, 15.849], [3.215, 1.648, 13.348]]}, "run_times": ["melt and quench of 2 cells with the learned potential PET-MAD, 64 runs (166 atoms): 2,106 to 6,745 s each on 4 vCPUs (AMD EPYC, Intel Xeon).", "r²SCAN relaxation, 125 runs (166 atoms): 161 to 999 s each on 16 vCPUs (AMD EPYC, Intel Xeon).", "HSE06 single point, 4 runs (166 atoms): 435 to 1,223 s each on 16 vCPUs (AMD EPYC, Intel Xeon)."]}